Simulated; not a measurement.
{"formula": "C7H8AuBrN2", "space_group": "P-1", "property": "orbital make-up of the electronic states", "method": {"name": "r²SCAN+rVV10, with Löwdin's projections of the states", "program": "our DFT code", "known_error": "In our tests on 61 crystals, our DFT code and VASP agreed within 0.05 eV on a centre and 1 point on a share nine times in ten, but another choice of orbitals often changes a share by 10 to 60% of itself, and typically moves a centre by 0.1 eV, or by 0.3 for an early metal's d and 0.7 for a metal's p."}, "notes": ["Our DFT code projects the states on free atoms' orbitals, made orthogonal by Löwdin's method, and our own script averages over energy, so counts and shares are approximate.", "A shell's centre is the mean energy of the middle 80% of its filled states, over all its element's atoms, and its marks are the means around their 10% and 90% points. Its count includes its share of the bonds, so a formally empty shell has one too.", "Energies are from the valence-band top, and states are counted down to −12 eV. A shell may have gaps between its marks, so its centre is a mean and needn't be a level. Weight in a distant band can pull a mark far out, and the centre too.", "The shares of the highest filled and the lowest empty state are means over any states that are degenerate with them. Those within 0.3 eV can differ, since a flatter band nearby can outweigh that state.", "The rest of the states lies in shells that aren't named, such as most elements' outer s, or in no orbital, as between the atoms. Most metals' empty p shells aren't projected on, so their neighbours' counts and shares take in part of that weight.", "These states are calculated without spin–orbit coupling, which would split Au 5d and Br 4p.", "The remaining notes are on the crystal's structure and ground state.", "In a crystal of molecules, the gap in r²SCAN+rVV10 was typically 35 to 45% narrower than by G₀W₀ in our tests.", "With spin–orbit coupling a gap in r²SCAN+rVV10 is usually too narrow, so it needn't be nearer the real one than the gap without."], "caution": "Some of these results are doubtful; see the notes after them.", "structure": {"cell": {"a": 7.273, "b": 7.769, "c": 8.986, "alpha": 100.23, "beta": 104.01, "gamma": 115.12}, "sites": [["N", "2i", 0.0138, 0.125, 0.3716], ["N", "2i", 0.1824, 0.0268, 0.2426], ["H", "2i", 0.0888, 0.6672, 0.5742], ["H", "2i", 0.093, 0.1962, 0.9679], ["H", "2i", 0.1603, 0.8549, 0.4781], ["H", "2i", 0.1139, 0.3419, 0.5899], ["H", "2i", 0.282, 0.8769, 0.0947], ["H", "2i", 0.3108, 0.0682, 0.8029], ["H", "2i", 0.307, 0.5466, 0.9112], ["H", "2i", 0.457, 0.9932, 0.2984], ["Au", "2i", 0.4937, 0.325, 0.5657], ["C", "2i", 0.0335, 0.7566, 0.5153], ["C", "2i", 0.0346, 0.0836, 0.853], ["C", "2i", 0.1405, 0.0207, 0.7713], ["C", "2i", 0.2142, 0.1558, 0.3817], ["C", "2i", 0.3569, 0.0134, 0.1978], ["C", "2i", 0.4032, 0.6698, 0.877], ["C", "2i", 0.4883, 0.1878, 0.1579], ["Br", "2i", 0.1673, 0.5107, 0.2036]], "relaxed_in": "r²SCAN+rVV10", "starting_structure": "a measured one from the Crystallography Open Database"}, "values": {"filled_shells": {"N 2p": {"electrons_per_atom": 3.0, "centre_eV": -5.89, "lower_mark_eV": -10.4, "upper_mark_eV": -1.8}, "H 1s": {"electrons_per_atom": 0.6, "centre_eV": -6.24, "lower_mark_eV": -9.3, "upper_mark_eV": -3.5}, "Au 5d": {"electrons_per_atom": 9.5, "centre_eV": -2.14, "lower_mark_eV": -4.1, "upper_mark_eV": -0.7}, "C 2p": {"electrons_per_atom": 2.8, "centre_eV": -4.9, "lower_mark_eV": -9.0, "upper_mark_eV": -1.2}, "Br 4p": {"electrons_per_atom": 5.6, "centre_eV": -1.37, "lower_mark_eV": -3.1, "upper_mark_eV": -0.3}}, "shares_within_0.3_eV_of_the_valence_band_top_percent": {"Au 5d": 28, "Br 4p": 27, "C 2p": 27, "N 2p": 5, "H 1s": 1, "the rest": 13}, "shares_within_0.3_eV_of_the_conduction_band_bottom_percent": {"C 2p": 40, "N 2p": 16, "H 1s": 11, "Au 5d": 2, "Br 4p": 2, "the rest": 28}, "shares_of_the_highest_filled_state_percent": {"Au 5d": 36, "C 2p": 22, "Br 4p": 11, "N 2p": 3, "the rest": 28}, "shares_of_the_lowest_empty_state_percent": {"C 2p": 41, "N 2p": 15, "H 1s": 12, "Au 5d": 2, "Br 4p": 2, "the rest": 26}}, "ground_state": {"method": "r²SCAN+rVV10", "program": "our DFT code", "energy_above_hull_meV_per_atom": 343, "magnetic_order": "none"}, "notes_on_the_results": {"notes": ["What a shell has below the lowest energy that is counted, as in the 2s bands of N, O and F, is left out, so its count can be short. That limit may run through a band here, so the marks and centres of N 2p may depend on it."]}, "run_times": {"this_property": ["Our DFT code, r²SCAN+rVV10 single point with density of states (38 atoms, 48 k-points, 567-point k-mesh for the density of states): 75 s on 16 vCPUs (AMD EPYC)."]}}